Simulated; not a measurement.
{"formula": "C13H10N2O2", "space_group": "P-1", "property": "orbital make-up of the electronic states", "method": {"name": "r²SCAN+rVV10, with Löwdin's projections of the states", "program": "our DFT code", "known_error": "In our tests on 61 crystals, our DFT code and VASP agreed within 0.05 eV on a centre and 1 point on a share nine times in ten, but another choice of orbitals often changes a share by 10 to 60% of itself, and typically moves a centre by 0.1 eV, or by 0.3 for an early metal's d and 0.7 for a metal's p."}, "notes": ["Our DFT code projects the states on free atoms' orbitals, made orthogonal by Löwdin's method, and our own script averages over energy, so counts and shares are approximate.", "A shell's centre is the mean energy of the middle 80% of its filled states, over all its element's atoms, and its marks are the means around their 10% and 90% points. Its count includes its share of the bonds, so a formally empty shell has one too.", "What a shell has below the lowest energy that is counted, as in the 2s bands of N, O and F, is left out, so its count can be short.", "Energies are from the valence-band top, and states are counted down to −12 eV. A shell may have gaps between its marks, so its centre is a mean and needn't be a level. Weight in a distant band can pull a mark far out, and the centre too.", "The shares of the highest filled and the lowest empty state are means over any states that are degenerate with them. Those within 0.3 eV can differ, since a flatter band nearby can outweigh that state.", "The rest of the states lies in shells that aren't named, such as most elements' outer s, or in no orbital, as between the atoms.", "The remaining notes are on the crystal's structure and ground state.", "In a crystal of molecules, the gap in r²SCAN+rVV10 was typically 35 to 45% narrower than by G₀W₀ in our tests."], "structure": {"cell": {"a": 7.314, "b": 7.349, "c": 11.29, "alpha": 87.39, "beta": 77.66, "gamma": 62.1}, "sites": [["C", "2i", 0.0444, 0.2927, 0.1286], ["C", "2i", 0.0758, 0.2168, 0.7944], ["C", "2i", 0.0824, 0.2857, 0.6772], ["C", "2i", 0.0791, 0.7998, 0.6744], ["C", "2i", 0.1018, 0.6294, 0.3685], ["C", "2i", 0.1222, 0.1247, 0.3495], ["C", "2i", 0.1156, 0.7653, 0.1397], ["C", "2i", 0.1172, 0.7167, 0.7854], ["C", "2i", 0.2458, 0.2183, 0.1526], ["C", "2i", 0.2752, 0.2685, 0.6037], ["C", "2i", 0.2839, 0.1341, 0.2636], ["C", "2i", 0.2852, 0.617, 0.295], ["C", "2i", 0.4223, 0.2268, 0.0631], ["H", "2i", 0.0143, 0.3587, 0.0428], ["H", "2i", 0.1032, 0.5759, 0.4591], ["H", "2i", 0.1307, 0.8192, 0.0489], ["H", "2i", 0.1549, 0.0564, 0.4347], ["H", "2i", 0.2066, 0.8055, 0.6072], ["H", "2i", 0.2148, 0.1481, 0.8333], ["H", "2i", 0.2711, 0.664, 0.8066], ["H", "2i", 0.4303, 0.5537, 0.3281], ["H", "2i", 0.4401, 0.0787, 0.2819], ["H", "2i", 0.5004, 0.3179, 0.9069], ["O", "2i", 0.3691, 0.3191, 0.9633], ["O", "2i", 0.3983, 0.8457, 0.9188], ["N", "2i", 0.2924, 0.6834, 0.1828], ["N", "2i", 0.4303, 0.2545, 0.5424]], "relaxed_in": "r²SCAN+rVV10", "starting_structure": "a measured one from the Crystallography Open Database"}, "values": {"filled_shells": {"C 2p": {"electrons_per_atom": 2.8, "centre_eV": -4.47, "lower_mark_eV": -9.4, "upper_mark_eV": -0.7}, "H 1s": {"electrons_per_atom": 0.7, "centre_eV": -5.46, "lower_mark_eV": -9.6, "upper_mark_eV": -2.4}, "O 2p": {"electrons_per_atom": 4.7, "centre_eV": -3.16, "lower_mark_eV": -7.6, "upper_mark_eV": -0.3}, "N 2p": {"electrons_per_atom": 3.5, "centre_eV": -3.31, "lower_mark_eV": -7.6, "upper_mark_eV": -1.0}}, "shares_within_0.3_eV_of_the_valence_band_top_percent": {"C 2p": 59, "O 2p": 38, "N 2p": 1, "the rest": 2}, "shares_within_0.3_eV_of_the_conduction_band_bottom_percent": {"C 2p": 61, "N 2p": 36, "the rest": 3}, "shares_of_the_highest_filled_state_percent": {"C 2p": 93, "O 2p": 6}, "shares_of_the_lowest_empty_state_percent": {"C 2p": 60, "N 2p": 36, "the rest": 3}}, "ground_state": {"method": "r²SCAN+rVV10", "program": "our DFT code", "energy_above_hull_meV_per_atom": 234, "magnetic_order": "none"}, "notes_on_the_results": {"notes": ["The remaining notes are on the crystal's structure and ground state.", "Its volume ends 10% smaller than in the measured structure from which it began. The calculation leaves out thermal and zero-point expansion."]}, "run_times": {"this_property": ["Our DFT code, r²SCAN+rVV10 single point with density of states (54 atoms, 48 k-points, 405-point k-mesh for the density of states): 2.2 min on 16 vCPUs (Intel Xeon)."]}}